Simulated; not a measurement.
{"formula": "BaTiNb2O8", "space_group": "C2/m", "property": "band gap under pressure", "method": {"name": "r²SCAN, from cells of slightly less and more volume with the shape and atoms relaxed, at 0 K", "program": "dft", "known_error": "In our tests of r²SCAN on nine mostly stiff crystals without moments, the gap's dE/d ln V was on average 1.0 eV from the measured one and its dE/dP 7 meV per GPa, though a soft crystal's error per GPa can be many times that."}, "notes": ["The remaining notes are on the crystal's structure and ground state.", "In a wide-gap oxide of Ti, V, Nb, Ta, Mo or W, the gap in r²SCAN is typically 0 to 15% below the measured edge of absorption, by our tests."], "caution": "Some of these results are doubtful; see the notes after them.", "values": {"gap_slope_with_pressure_meV_per_GPa": 17.6, "gap_slope_with_log_volume_eV": -0.59, "least_direct_gap_slope_with_log_volume_eV": -2.48, "hydrostatic_bulk_modulus_GPa": 33.7}, "structure": {"cell": {"a": 8.95, "b": 5.871, "c": 7.594, "beta": 92.57}, "sites": [["Ba", "2a", 0, 0, 0], ["Ti", "2c", 0, 0, 0.5], ["Nb", "4i", 0.3693, 0, 0.7042], ["O", "4i", 0.2128, 0, 0.5383], ["O", "4i", 0.3032, 0, 0.9228], ["O", "8j", 0.0153, 0.2337, 0.3149]], "relaxed_in": "r²SCAN", "starting_structure": "a calculated one from the Alexandria database"}, "ground_state": {"method": "r²SCAN", "program": "dft", "energy_above_hull_meV_per_atom": 122, "band_gap_eV": 3.38, "magnetic_order": "none"}, "notes_on_the_results": {"notes": ["With 2% less and more volume (steps of 0.02 in ln V), and the shape and atoms relaxed, the pressure changes by +0.66 and −0.69 GPa, which is a bulk modulus of 33.7 GPa. Each 1% of volume changes a by 0.76%, b by 0.03% and c by 0.18%, and the angles too.", "The r²SCAN gap changes by +13 meV when squeezed and by −11 meV when stretched, so dE/d ln V is −0.59 eV and dE/dP is 17.6 meV per GPa.", "The least direct gap changes by +49 meV when squeezed and by −50 meV when stretched, so its dE/d ln V is −2.48 eV and its dE/dP is 73.5 meV per GPa.", "A slope of under 1 eV in the volume is within the method's error, so even its sign is unsure."]}, "run_times": {"this_property": ["r²SCAN relaxation in a fixed cell, 7 runs (12 atoms, 196 k-points): from 12 s (3 steps) to 21 s (6 steps) on 16 vCPUs (AMD EPYC), summing to 1.9 min.", "r²SCAN single point with band energies, 3 runs (12 atoms, 48 k-points): from 12 s (bands at 55 k-points) to 12 s (bands at 50 k-points) on 4 vCPUs (AMD EPYC), summing to 36 s.", "Together these used 32 vCPU-minutes."]}}